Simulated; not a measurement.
{"formula": "RbNaInF5", "space_group": "C2/c", "property": "spin–orbit splittings at the band edges", "method": {"name": "r²SCAN with spin–orbit coupling", "program": "dft", "known_error": "In our tests on 11 semiconductors with no atom heavier than tellurium, r²SCAN's split-off energies were typically 5% under the measured ones (in Carrier and Wei, arXiv:cond-mat/0403409), while its gaps are usually too narrow, and its spin splittings have had only one test against measurement (Sakano et al., arXiv:1205.3005)."}, "notes": ["The bands, and so the gap, were made self-consistent with spin–orbit coupling, with no atom moved.", "The crystal has an inversion, which with time reversal keeps every level twofold, so no band's spins are split.", "Coordinates of k are in the reciprocal axes of the conventional cell.", "The remaining notes are on the crystal's structure and ground state.", "The gap of a halide in r²SCAN is typically 25 to 35% too narrow, by our tests."], "structure": {"cell": {"a": 7.158, "b": 10.484, "c": 8.038, "beta": 108.89}, "sites": [["Rb", "4e", 0, 0.3348, 0.25], ["Na", "4e", 0, 0.6814, 0.25], ["In", "4a", 0, 0, 0], ["F", "4e", 0, 0.062, 0.25], ["F", "8f", 0.0883, 0.1833, 0.5843], ["F", "8f", 0.2074, 0.4463, 0.9356]], "relaxed_in": "r²SCAN", "starting_structure": "a calculated one from the Alexandria database"}, "values": {"r²SCAN_gap_without_the_coupling_eV": 5.88, "r²SCAN_gap_with_the_coupling_eV": 5.88, "valence_top_at": "zone-boundary point k = (0.5, 0.5, 0)", "conduction_bottom_at": "Γ", "valence_spin_splitting_meV": 0, "valence_spin_splitting_coefficient_α_eV_Å": 0, "conduction_spin_splitting_meV": 0, "conduction_spin_splitting_coefficient_α_eV_Å": 0}, "ground_state": {"method": "r²SCAN", "program": "dft", "energy_above_hull_meV_per_atom": 43, "magnetic_order": "none"}, "notes_on_the_results": {"notes": ["Without the coupling, neither edge is a threefold level that lies clear of the other bands, so no split-off energy is given."]}, "run_times": {"this_property": ["r²SCAN+SOC single point with band energies (16 atoms, 45 k-points, with a search for the band edges over many further k-points): 22 s on 16 vCPUs (Intel Xeon)."]}}